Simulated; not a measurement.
{"formula": "Ag3AmS3", "space_group": "R-3", "property": "plasma frequency and Fermi velocity", "method": {"name": "r²SCAN", "program": "The DFT code and BoltzTraP2 26.3.1", "known_error": "In our tests on 28 metals, its plasma frequencies missed the measured ones by 13% in the median and were mostly too high, most of all in the magnets Fe and FeSn, at 1.7 and 2.6 times the measured."}, "notes": ["BoltzTraP2 interpolated the bands from 336 irreducible k-points. The sums over the Fermi surface are at 300 K, without spin–orbit coupling. The plasma frequency is Drude's, unscreened. All electrons are taken to have one mean free path λ, which isn't calculated. Correlations that make electrons heavier are left out.", "In reality an actinide's 5f bands are much changed by spin–orbit coupling and by correlation, which are left out, so these figures are only a rough guide wherever those bands reach the Fermi level.", "These are the figures of the magnetic order that is given, and can change much with that order.", "The remaining notes are on the crystal's structure and ground state.", "Nearly all the compounds of Am from which the hull is built are copies of like elements' compounds, so a missing competing phase is likelier than usual.", "A partly filled 5f shell has several states in r²SCAN, and a calculation can end in one that is up to 0.1 eV per atom above the lowest, with another gap and another ranking of the magnetic orders. In our tests against measurement, r²SCAN bound trivalent americium too weakly, by about 0.8 eV for each Am atom, and tetravalent by 0.4. So it can make americium divalent where it really isn't.", "The ground state's moments on americium are the spins alone, without the orbital moments that spin–orbit coupling brings. In trivalent americium, the usual kind, the orbital moment cancels the spin, so americium may really have no moment.", "r²SCAN puts the filled 5f levels of americium too high and the empty ones too low, which can close a gap, and then makes its magnetic order unreliable.", "r²SCAN can give a metal moments that are too large, or that the real one lacks, and can choose the wrong order."], "values": {"plasma_frequency_eV": 1.07, "rms_fermi_velocity_1e5_m_per_s": 1.45, "resistivity_times_mean_free_path_1e-16_ohm_m2": 68.2, "lowest_plasma_frequency_eV": 0.97, "highest_plasma_frequency_eV": 1.23, "resistivity_times_mean_free_path_along_best_axis_1e-16_ohm_m2": 52.6, "resistivity_times_mean_free_path_along_worst_axis_1e-16_ohm_m2": 80.1, "spin_polarisation_of_current_percent": 100}, "structure": {"cell": {"a": 7.249, "c": 20.314}, "sites": [["Ag", "18f", 0.0029, 0.3187, 0.1231], ["Am", "6c", 0, 0, 0.3338], ["S", "18f", 0.002, 0.3522, 0.9231]], "relaxed_in": "r²SCAN", "starting_structure": "a guess, made by putting other elements into another crystal's structure, with its cell estimated from like compounds, by learned potentials and a fit to DFT's volumes"}, "ground_state": {"method": "r²SCAN", "program": "dft", "energy_above_hull_meV_per_atom": 23, "magnetic_order": "ferromagnetic"}, "notes_on_the_results": {"notes": ["The plasma frequency is 0.97 eV in the ab plane and 1.23 along c, with a root mean square of 1.07.", "The resistivity times λ is 80.1 × 10⁻¹⁶ Ω m² in the ab plane and 52.6 along c, with a harmonic mean of 68.2.", "The mean plasma frequency is 1.07 eV for the majority spin and 0.00 eV for the minority spin, which add in squares. In these sums the two spins have 0.46 and 0.00 states per eV and atom. With one relaxation time, the current's spin polarisation is 100%, in favour of the majority spin.", "The remaining notes are on the crystal's structure and ground state.", "Spin–orbit coupling takes the ground state's density of states at the Fermi level from 0.45 to 0.59 per eV per atom."]}, "run_times": {"this_property": ["r²SCAN single point with band energies, 5 runs (14 atoms, 392 k-points, spin-polarised): from 2.5 min (bands at 320 k-points) to 4.8 min (bands at 336 k-points) on 16 vCPUs (Intel Xeon), summing to 15 min.", "BoltzTraP2, band interpolation and Boltzmann transport, 3 runs (14 atoms, 7 bands): from 2 s (56 irreducible k-points) to 3 s (336 irreducible k-points) on 4 vCPUs, summing to 7 s.", "Together these used 4.1 vCPU-hours."]}}